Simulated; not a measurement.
{"formula": "Au2CuGa", "space_group": "P4/mmm", "property": "optical response and colour of a metal", "method": {"name": "r²SCAN", "program": "dft", "known_error": "In our tests on 21 metals, its reflectance near 633 nm missed the measured one by 4 percentage points in the median, but by 19 to 28 in copper, TiN and AuAl₂, and in an earlier test by 38 in VN."}, "notes": ["The spectrum is that of independent particles, without local fields or spin–orbit coupling. The free electrons' damping isn't calculated, but taken as 0.1 eV. The transitions between bands are smeared by 0.1 eV, and their lifetimes, which would smooth peaks and dips, are left out.", "A reflectance is a flat surface's at normal incidence, and the colour is that of its mirror reflection in daylight. They and ε are means over polarisations. The film is free-standing and has that mean ε, and the sunlight is AM1.5G. The sphere is far smaller than the wavelength, and a value for a range is a mean over photon energy.", "r²SCAN puts the filled d bands of Au and Cu too high, so any transitions from them begin too low, in a true metal by some tenths of an eV.", "The lowest plasmon is taken as the first energy at which ε₁ rises through zero with an ε₂ under 2, or under 5 if that zero is sharp. The strongest peak of energy loss can lie far higher. Over 8 eV ε₁ often grazes zero, so the plasmon can be many eV wide, and another zero could have counted. Its energy hasn't been tested against measurement."], "structure": {"cell": {"a": 4.251, "c": 3.421}, "sites": [["Au", "2e", 0, 0.5, 0.5], ["Cu", "1a", 0, 0, 0], ["Ga", "1c", 0.5, 0.5, 0]], "relaxed_in": "r²SCAN", "starting_structure": "a calculated one from the Alexandria database"}, "values": {"unscreened_plasma_energy_of_free_electrons_eV": 8.16, "least_unscreened_plasma_energy_over_polarisations_eV": 7.97, "polarisation_of_plasmon_and_onset": "none, as they are those of the mean ε", "lowest_plasmon_eV": 12.13, "interband_onset_eV": null, "reflectance_percent": {"450 nm": 55, "550 nm": 65, "633 nm": 72, "650 nm": 72}, "permittivity_at_633_nm": {"ε1": -14, "ε2": 14}, "interband_ε2": {"0.5 eV": 56, "0.75 eV": 25, "1 eV": 13, "1.25 eV": 14, "1.5 eV": 17, "2 eV": 13, "3 eV": 11, "5 eV": 5.1}, "plasmonic_quality_−ε1/ε2_at_633_nm": 1.0, "colour_CIELAB": {"L*": 85, "a*": 3, "b*": 9, "C*": 9}, "sunlight_absorbed_by_an_opaque_piece_percent": 25, "daylight_through_a_10_nm_film_percent": 31, "width_of_hyperbolic_range_eV": 0.0, "absorption_of_a_small_sphere_in_water_um2_per_um3": {"400 to 700 nm": 19, "700 to 1350 nm": 3.2}, "mean_interband_ε2_from_800_to_2500_nm": 22}, "ground_state": {"method": "r²SCAN", "program": "dft", "energy_above_hull_meV_per_atom": 57, "magnetic_order": "none"}, "notes_on_the_results": {"notes": ["The free electrons' plasma energy is 8.16 eV (8.3 across c and 8.0 along c). With the transitions between bands, the lowest plasmon lies at 12.13 eV, where the mean ε₁ rises through zero and ε₂, with the free electrons' part, is 1.9.", "Up to 8 eV, the mean ε₂ of the transitions between bands has a local peak of 17 at 1.6 eV. It is already over 1 at 0.3 eV, the lowest energy that is looked at, so no onset is given. A clear window, in which it stays under 1 just above the plasmon, is looked for only where the plasmon lies under 5 eV.", "The absorption of a small sphere of it in water has no strong, clear peak between 0.5 and 5 eV, but rises to 91 μm² per μm³ by 5 eV. The sphere's plasmon needs ε₁ near −3.5 and a small ε₂."]}, "run_times": {"this_property": ["r²SCAN single point with independent-particle optics (4 atoms, 882 k-points, 441-point k-mesh for the optics, 56 bands, k·p interpolation between the k-points): 23 s on 4 vCPUs (AMD EPYC)."]}}